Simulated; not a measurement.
{"series": "The Σ29 (520)[001] symmetric tilt boundary in bcc crystals", "what_changes": "the crystal", "about": "These values are gathered from the members' own records, and the series may have further members that aren't given here. A pair of members is compared in the methods that have both. The methods disagree on it if two put it in opposite orders, each by more than any stated margin, and it's otherwise too close to tell if one is within that margin. Signs are counted likewise. A percentage is null where the mean size is within the margin. Agreement between methods doesn't show that they're right.", "quantities": [{"quantity": "the boundary's energy, in J/m²", "methods_and_checks": ["DFT at 0 K in the DFT code, on the lowest form that a search with potentials found, but for any that was set aside. r²SCAN relaxed it, and PBEsol and RPBE are single points, scaled to their own bulk volumes. The parted faces keep the boundary's repeat, with no larger reconstruction, and may keep part of the boundary. This sort missed its lab check, of clean boundaries in metals. The median of three of our higher-energy boundaries stood for a polycrystal. The energies were measured hot, and ours are at 0 K. Works of separation are unchecked."], "members": [{"member": "Mo", "r²SCAN": 2.178, "PBEsol": 2.133, "RPBE": 1.948}, {"member": "Ta", "note": "With all its atoms free, the cleaved cell's thin grains or its second boundary changed, and r²SCAN's work of separation was 3.85 J/m². So the half of it around that boundary was held, which can leave the work a few per cent high.", "r²SCAN": 1.644, "PBEsol": 1.648, "RPBE": 1.507}, {"member": "W", "r²SCAN": 2.83, "PBEsol": 2.705, "RPBE": 2.51}], "agreement": {"margin": 0.02, "all methods": {"on_each_member's_sign": {"agree": 3, "disagree": 0}, "on_each_pair's_order": {"agree": 3, "disagree": 0}}, "PBEsol against r²SCAN": {"on_each_member's_sign": {"agree": 3, "disagree": 0}, "on_each_pair's_order": {"agree": 3, "disagree": 0}, "mean_difference": -0.0553, "mean_absolute_difference_as_percent_of_the_mean_size": 2.6, "mean_absolute_difference_in_changes_between_members_as_percent_of_their_mean_size": 10.9}, "RPBE against r²SCAN": {"on_each_member's_sign": {"agree": 3, "disagree": 0}, "on_each_pair's_order": {"agree": 3, "disagree": 0}, "mean_difference": -0.229, "mean_absolute_difference_as_percent_of_the_mean_size": 10.3, "mean_absolute_difference_in_changes_between_members_as_percent_of_their_mean_size": 15.4}}}, {"quantity": "the work of separation, in J/m²", "methods_and_checks": ["DFT at 0 K in the DFT code, on the lowest form that a search with potentials found, but for any that was set aside. r²SCAN relaxed it, and PBEsol and RPBE are single points, scaled to their own bulk volumes. The parted faces keep the boundary's repeat, with no larger reconstruction, and may keep part of the boundary. This sort missed its lab check, of clean boundaries in metals. The median of three of our higher-energy boundaries stood for a polycrystal. The energies were measured hot, and ours are at 0 K. Works of separation are unchecked."], "members": [{"member": "Mo", "r²SCAN": 4.58, "PBEsol": 4.84, "RPBE": 3.94}, {"member": "Ta", "note": "With all its atoms free, the cleaved cell's thin grains or its second boundary changed, and r²SCAN's work of separation was 3.85 J/m². So the half of it around that boundary was held, which can leave the work a few per cent high.", "r²SCAN": 3.85, "PBEsol": 4.01, "RPBE": 3.28}, {"member": "W", "r²SCAN": 5.3, "PBEsol": 5.49, "RPBE": 4.62}], "agreement": {"margin": 0.04, "all methods": {"on_each_member's_sign": {"agree": 3, "disagree": 0}, "on_each_pair's_order": {"agree": 3, "disagree": 0}}, "PBEsol against r²SCAN": {"on_each_member's_sign": {"agree": 3, "disagree": 0}, "on_each_pair's_order": {"agree": 3, "disagree": 0}, "mean_difference": 0.203, "mean_absolute_difference_as_percent_of_the_mean_size": 4.4, "mean_absolute_difference_in_changes_between_members_as_percent_of_their_mean_size": 6.9}, "RPBE against r²SCAN": {"on_each_member's_sign": {"agree": 3, "disagree": 0}, "on_each_pair's_order": {"agree": 3, "disagree": 0}, "mean_difference": -0.63, "mean_absolute_difference_as_percent_of_the_mean_size": 13.8, "mean_absolute_difference_in_changes_between_members_as_percent_of_their_mean_size": 7.6}}}, {"quantity": "the excess volume, in Å³/Å²", "methods_and_checks": ["DFT at 0 K in the DFT code, on the lowest form that a search with potentials found, but for any that was set aside. r²SCAN relaxed it, and PBEsol and RPBE are single points, scaled to their own bulk volumes. The parted faces keep the boundary's repeat, with no larger reconstruction, and may keep part of the boundary. This sort missed its lab check, of clean boundaries in metals. The median of three of our higher-energy boundaries stood for a polycrystal. The energies were measured hot, and ours are at 0 K. Works of separation are unchecked."], "members": [{"member": "Mo", "r²SCAN": 0.25}, {"member": "Ta", "note": "With all its atoms free, the cleaved cell's thin grains or its second boundary changed, and r²SCAN's work of separation was 3.85 J/m². So the half of it around that boundary was held, which can leave the work a few per cent high.", "r²SCAN": 0.24}, {"member": "W", "r²SCAN": 0.36}]}]}